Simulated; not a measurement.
{"material": "amorphous Ta₀.₉Ga₀.₁O₂.₄ on GaN", "family": "amorphous insulators on GaN and silicon carbide", "design": {"channel": "GaN", "host": "Ta", "guest": "Ga", "share": 0.1, "nitrogen": 0}, "what": "one periodic stack of amorphous Ta₀.₉Ga₀.₁O₂.₄ and GaN(0001), with two interfaces", "formula": "Ga123Ta27H18N120O81", "method": "Quenched from the melt with the learned potential PET-MAD, and partly relaxed in r²SCAN with the channel's inner planes held. The barriers use this stack's line-up, HSE06 edges for the channel, and dielectric-dependent PBE0 edges for the vibrating glass. The channel is two mirrored halves, whose backs are capped with hydrogen and face each other across a gap.", "check_against_measurements": {"summary": "Barriers for holes were compared with 18 photoemission values from three groups, mostly of simple oxides on GaN. A change of insulator within one group's values was 0.63 eV off, against 1.03 eV for predicting no change, but among the metal oxides alone it was hardly better than predicting no change. Barriers for electrons failed the same check (1.6 eV off, no better than no change), and oxynitrides, the interface's own dipole and the other properties are unchecked.", "properties": {"barrier for holes": {"bar": "missed, with an error in a change of 0.63 eV, where 0.5 was allowed and predicting no change gives 1.03", "least_change_taken_as_resolved": "0.65 eV"}}, "failed": {"barrier for electrons": "an error in a change of 1.63 eV, against a bar of 0.50 and 1.60 for predicting no change"}}, "known_limit": "Against 12 measured cases on GaN and SiC, ten of this method's conduction edges were within about 0.8 eV, as often high as low. MgO's was about 3 eV too low, and that of an oxide of Al and Ti 1.5 eV too high. So a change in the barrier for electrons between insulators was no better than predicting none.", "caveats": ["By our own rule, a cell is partly crystallised if its cations' strongest Bragg peak is over half a perfect crystal's. Glassy ones have 0.15 to 0.4 of it, and some lie between.", "The hybrid's gaps of these glasses can miss those of real films by about 2 eV either way. Silica's is 9.9 eV against a measured 8.9 (Afanas'ev and Stesmans, 2000), and MgO's barriers on GaN are 2.3 eV for holes and 0.1 for electrons, against a measured 1.2 and 2.8 (Supardan and colleagues, 2019)."], "against_photoemission": "This very pair wasn't compared. In the check's Ta₂O₅ on GaN, the insulator's conduction edge over the channel's valence edge is 0.78 eV above one group's measured value, and the barrier for holes is 0.44 eV above one group's measured value. This design may miss by another amount.", "quench_ps": 13.8, "partly_crystallised": false, "strongest_bragg_peak_of_the_cations": 0.271, "barriers_ev": {"electrons": 1.204, "holes": 1.299}, "r2scan_gap_at_one_k_point_ev": 2.259, "largest_force_left_ev_angstrom": 0.073, "structure_from_learned_potential": {"lattice_angstrom": [[9.567, 5.524, 0.0], [-9.567, 5.524, 0.0], [0.0, 0.0, 46.122]], "sites_fractional": [["Ga", 0.9946, 0.4994, 0.6067], ["Ga", 0.1611, 0.8302, 0.6088], ["Ga", 0.9931, 0.9982, 0.6061], ["Ga", 0.1607, 0.3291, 0.6079], ["Ga", 0.3218, 0.6596, 0.6112], ["Ga", 0.3272, 0.1648, 0.6075], ["Ga", 0.4925, 0.4966, 0.6075], ["Ga", 0.6652, 0.8335, 0.6102], ["Ga", 0.4931, 0.9962, 0.6096], ["Ga", 0.659, 0.3325, 0.6083], ["Ga", 0.831, 0.6653, 0.6097], ["Ga", 0.8302, 0.1681, 0.6054], ["N", 0.1633, 0.6665, 0.5941], ["N", 0.3287, 0.9979, 0.5952], ["N", 0.1617, 0.1647, 0.5938], ["N", 0.3265, 0.4979, 0.5946], ["N", 0.4937, 0.8277, 0.5971], ["N", 0.493, 0.3304, 0.5933], ["N", 0.663, 0.6657, 0.596], ["N", 0.8265, 0.998, 0.5933], ["N", 0.659, 0.1641, 0.5951], ["N", 0.8262, 0.4977, 0.5945], ["N", 0.9955, 0.8322, 0.5942], ["N", 0.9972, 0.3326, 0.5931], ["Ga", 0.1671, 0.667, 0.5522], ["Ga", 0.3327, 0.9995, 0.5525], ["Ga", 0.1665, 0.167, 0.5517], ["Ga", 0.3323, 0.5002, 0.5524], ["Ga", 0.4989, 0.8319, 0.5534], ["Ga", 0.4991, 0.333, 0.5517], ["Ga", 0.6667, 0.6669, 0.5529], ["Ga", 0.8321, 0.9992, 0.5515], ["Ga", 0.6649, 0.1663, 0.5523], ["Ga", 0.8322, 0.4999, 0.5522], ["Ga", 0.9996, 0.8327, 0.5521], ["Ga", 0.0004, 0.3336, 0.5514], ["N", 0.0, 0.5, 0.5382], ["N", 0.1667, 0.8333, 0.5382], ["N", 0.0, 0.0, 0.5382], ["N", 0.1667, 0.3333, 0.5382], ["N", 0.3333, 0.6667, 0.5382], ["N", 0.3333, 0.1667, 0.5382], ["N", 0.5, 0.5, 0.5382], ["N", 0.6667, 0.8333, 0.5382], ["N", 0.5, 0.0, 0.5382], ["N", 0.6667, 0.3333, 0.5382], ["N", 0.8333, 0.6667, 0.5382], ["N", 0.8333, 0.1667, 0.5382], ["Ga", 0.0, 0.5, 0.4957], ["Ga", 0.1667, 0.8333, 0.4957], ["Ga", 0.0, 0.0, 0.4957], ["Ga", 0.1667, 0.3333, 0.4957], ["Ga", 0.3333, 0.6667, 0.4957], ["Ga", 0.3333, 0.1667, 0.4957], ["Ga", 0.5, 0.5, 0.4957], ["Ga", 0.6667, 0.8333, 0.4957], ["Ga", 0.5, 0.0, 0.4957], ["Ga", 0.6667, 0.3333, 0.4957], ["Ga", 0.8333, 0.6667, 0.4957], ["Ga", 0.8333, 0.1667, 0.4957], ["N", 0.1667, 0.6667, 0.4818], ["N", 0.3333, 1.0, 0.4818], ["N", 0.1667, 0.1667, 0.4818], ["N", 0.3333, 0.5, 0.4818], ["N", 0.5, 0.8333, 0.4818], ["N", 0.5, 0.3333, 0.4818], ["N", 0.6667, 0.6667, 0.4818], ["N", 0.8333, 1.0, 0.4818], ["N", 0.6667, 0.1667, 0.4818], ["N", 0.8333, 0.5, 0.4818], ["N", 0.0, 0.8333, 0.4818], ["N", 1.0, 0.3333, 0.4818], ["Ga", 0.1667, 0.6667, 0.4394], ["Ga", 0.3333, 1.0, 0.4394], ["Ga", 0.1667, 0.1667, 0.4394], ["Ga", 0.3333, 0.5, 0.4394], ["Ga", 0.5, 0.8333, 0.4394], ["Ga", 0.5, 0.3333, 0.4394], ["Ga", 0.6667, 0.6667, 0.4394], ["Ga", 0.8333, 1.0, 0.4394], ["Ga", 0.6667, 0.1667, 0.4394], ["Ga", 0.8333, 0.5, 0.4394], ["Ga", 0.0, 0.8333, 0.4394], ["Ga", 1.0, 0.3333, 0.4394], ["N", 0.0, 0.5, 0.4255], ["N", 0.1667, 0.8333, 0.4255], ["N", 0.0, 0.0, 0.4255], ["N", 0.1667, 0.3333, 0.4255], ["N", 0.3333, 0.6667, 0.4255], ["N", 0.3333, 0.1667, 0.4255], ["N", 0.5, 0.5, 0.4255], ["N", 0.6667, 0.8333, 0.4255], ["N", 0.5, 0.0, 0.4255], ["N", 0.6667, 0.3333, 0.4255], ["N", 0.8333, 0.6667, 0.4255], ["N", 0.8333, 0.1667, 0.4255], ["Ga", 0.0, 0.5, 0.3831], ["Ga", 0.1667, 0.8333, 0.3831], ["Ga", 0.0, 0.0, 0.3831], ["Ga", 0.1667, 0.3333, 0.3831], ["Ga", 0.3333, 0.6667, 0.3831], ["Ga", 0.3333, 0.1667, 0.3831], ["Ga", 0.5, 0.5, 0.3831], ["Ga", 0.6667, 0.8333, 0.3831], ["Ga", 0.5, 0.0, 0.3831], ["Ga", 0.6667, 0.3333, 0.3831], ["Ga", 0.8333, 0.6667, 0.3831], ["Ga", 0.8333, 0.1667, 0.3831], ["N", 0.1667, 0.6667, 0.3692], ["N", 0.3333, 1.0, 0.3692], ["N", 0.1667, 0.1667, 0.3692], ["N", 0.3333, 0.5, 0.3692], ["N", 0.5, 0.8333, 0.3692], ["N", 0.5, 0.3333, 0.3692], ["N", 0.6667, 0.6667, 0.3692], ["N", 0.8333, 1.0, 0.3692], ["N", 0.6667, 0.1667, 0.3692], ["N", 0.8333, 0.5, 0.3692], ["N", 0.0, 0.8333, 0.3692], ["N", 1.0, 0.3333, 0.3692], ["H", 0.3333, 1.0, 0.3471], ["H", 0.1667, 0.1667, 0.3471], ["H", 0.3333, 0.5, 0.3471], ["H", 0.5, 0.8333, 0.3471], ["H", 0.6667, 0.6667, 0.3471], ["H", 0.6667, 0.1667, 0.3471], ["H", 0.8333, 0.5, 0.3471], ["H", 0.0, 0.8333, 0.3471], ["H", 1.0, 0.3333, 0.3471], ["Ga", 0.0072, 0.5047, 0.0005], ["Ga", 0.1729, 0.8378, 0.9999], ["Ga", 0.0042, 0.0012, 0.0035], ["Ga", 0.1692, 0.3363, 0.0003], ["Ga", 0.3374, 0.6753, 0.0008], ["Ga", 0.3359, 0.1662, 0.0016], ["Ga", 0.5067, 0.5066, 0.9973], ["Ga", 0.6723, 0.839, 0.0006], ["Ga", 0.5084, 0.002, 0.0009], ["Ga", 0.6718, 0.3416, 0.9998], ["Ga", 0.839, 0.6686, 0.9999], ["Ga", 0.8401, 0.1711, 0.999], ["N", 0.1694, 0.6717, 0.0153], ["N", 0.3402, 0.0004, 0.0145], ["N", 0.1719, 0.1704, 0.0148], ["N", 0.3385, 0.5049, 0.0118], ["N", 0.5066, 0.837, 0.015], ["N", 0.5015, 0.3386, 0.0134], ["N", 0.6718, 0.6709, 0.0131], ["N", 0.8383, 0.0047, 0.0147], ["N", 0.6742, 0.1738, 0.0135], ["N", 0.8389, 0.503, 0.0139], ["N", 0.0042, 0.8338, 0.0141], ["N", 0.0032, 0.3364, 0.014], ["Ga", 0.1668, 0.6674, 0.0566], ["Ga", 0.3341, 0.9993, 0.0565], ["Ga", 0.1679, 0.1677, 0.0568], ["Ga", 0.3346, 0.5008, 0.0554], ["Ga", 0.5008, 0.8339, 0.0567], ["Ga", 0.5005, 0.3347, 0.0559], ["Ga", 0.6671, 0.667, 0.0557], ["Ga", 0.8333, 0.0009, 0.0566], ["Ga", 0.6682, 0.168, 0.0559], ["Ga", 0.8342, 0.5001, 0.0561], ["Ga", 0.0006, 0.8324, 0.0565], ["Ga", 0.9999, 0.3335, 0.0561], ["N", 0.0, 0.5, 0.0702], ["N", 0.1667, 0.8333, 0.0702], ["N", 0.0, 0.0, 0.0702], ["N", 0.1667, 0.3333, 0.0702], ["N", 0.3333, 0.6667, 0.0702], ["N", 0.3333, 0.1667, 0.0702], ["N", 0.5, 0.5, 0.0702], ["N", 0.6667, 0.8333, 0.0702], ["N", 0.5, 0.0, 0.0702], ["N", 0.6667, 0.3333, 0.0702], ["N", 0.8333, 0.6667, 0.0702], ["N", 0.8333, 0.1667, 0.0702], ["Ga", 0.0, 0.5, 0.1126], ["Ga", 0.1667, 0.8333, 0.1126], ["Ga", 0.0, 0.0, 0.1126], ["Ga", 0.1667, 0.3333, 0.1126], ["Ga", 0.3333, 0.6667, 0.1126], ["Ga", 0.3333, 0.1667, 0.1126], ["Ga", 0.5, 0.5, 0.1126], ["Ga", 0.6667, 0.8333, 0.1126], ["Ga", 0.5, 0.0, 0.1126], ["Ga", 0.6667, 0.3333, 0.1126], ["Ga", 0.8333, 0.6667, 0.1126], ["Ga", 0.8333, 0.1667, 0.1126], ["N", 0.1667, 0.6667, 0.1265], ["N", 0.3333, 1.0, 0.1265], ["N", 0.1667, 0.1667, 0.1265], ["N", 0.3333, 0.5, 0.1265], ["N", 0.5, 0.8333, 0.1265], ["N", 0.5, 0.3333, 0.1265], ["N", 0.6667, 0.6667, 0.1265], ["N", 0.8333, 1.0, 0.1265], ["N", 0.6667, 0.1667, 0.1265], ["N", 0.8333, 0.5, 0.1265], ["N", 0.0, 0.8333, 0.1265], ["N", 1.0, 0.3333, 0.1265], ["Ga", 0.1667, 0.6667, 0.1689], ["Ga", 0.3333, 1.0, 0.1689], ["Ga", 0.1667, 0.1667, 0.1689], ["Ga", 0.3333, 0.5, 0.1689], ["Ga", 0.5, 0.8333, 0.1689], ["Ga", 0.5, 0.3333, 0.1689], ["Ga", 0.6667, 0.6667, 0.1689], ["Ga", 0.8333, 1.0, 0.1689], ["Ga", 0.6667, 0.1667, 0.1689], ["Ga", 0.8333, 0.5, 0.1689], ["Ga", 0.0, 0.8333, 0.1689], ["Ga", 1.0, 0.3333, 0.1689], ["N", 0.0, 0.5, 0.1828], ["N", 0.1667, 0.8333, 0.1828], ["N", 0.0, 0.0, 0.1828], ["N", 0.1667, 0.3333, 0.1828], ["N", 0.3333, 0.6667, 0.1828], ["N", 0.3333, 0.1667, 0.1828], ["N", 0.5, 0.5, 0.1828], ["N", 0.6667, 0.8333, 0.1828], ["N", 0.5, 0.0, 0.1828], ["N", 0.6667, 0.3333, 0.1828], ["N", 0.8333, 0.6667, 0.1828], ["N", 0.8333, 0.1667, 0.1828], ["Ga", 0.0, 0.5, 0.2252], ["Ga", 0.1667, 0.8333, 0.2252], ["Ga", 0.0, 0.0, 0.2252], ["Ga", 0.1667, 0.3333, 0.2252], ["Ga", 0.3333, 0.6667, 0.2252], ["Ga", 0.3333, 0.1667, 0.2252], ["Ga", 0.5, 0.5, 0.2252], ["Ga", 0.6667, 0.8333, 0.2252], ["Ga", 0.5, 0.0, 0.2252], ["Ga", 0.6667, 0.3333, 0.2252], ["Ga", 0.8333, 0.6667, 0.2252], ["Ga", 0.8333, 0.1667, 0.2252], ["N", 0.1667, 0.6667, 0.2391], ["N", 0.3333, 1.0, 0.2391], ["N", 0.1667, 0.1667, 0.2391], ["N", 0.3333, 0.5, 0.2391], ["N", 0.5, 0.8333, 0.2391], ["N", 0.5, 0.3333, 0.2391], ["N", 0.6667, 0.6667, 0.2391], ["N", 0.8333, 1.0, 0.2391], ["N", 0.6667, 0.1667, 0.2391], ["N", 0.8333, 0.5, 0.2391], ["N", 0.0, 0.8333, 0.2391], ["N", 1.0, 0.3333, 0.2391], ["H", 0.3333, 1.0, 0.2612], ["H", 0.1667, 0.1667, 0.2612], ["H", 0.3333, 0.5, 0.2612], ["H", 0.5, 0.8333, 0.2612], ["H", 0.6667, 0.6667, 0.2612], ["H", 0.6667, 0.1667, 0.2612], ["H", 0.8333, 0.5, 0.2612], ["H", 0.0, 0.8333, 0.2612], ["H", 1.0, 0.3333, 0.2612], ["O", 0.0164, 0.0034, 0.9632], ["O", 0.4248, 0.5115, 0.744], ["O", 0.4711, 0.1052, 0.7571], ["O", 0.4955, 0.1807, 0.6943], ["Ta", 0.6181, 0.933, 0.8257], ["O", 0.467, 0.4641, 0.6465], ["O", 0.2205, 0.4708, 0.7046], ["O", 0.9838, 0.1147, 0.6952], ["Ta", 0.2268, 0.0017, 0.9287], ["Ta", 0.1221, 0.4585, 0.6678], ["Ta", 0.0784, 0.7555, 0.8785], ["O", 0.627, 0.7479, 0.7307], ["O", 0.4247, 0.1832, 0.86], ["Ga", 0.2573, 0.8472, 0.8201], ["Ta", 0.2593, 0.37, 0.7317], ["O", 0.1899, 0.9315, 0.8468], ["O", 0.2338, 0.1414, 0.8095], ["O", 0.6578, 0.1622, 0.9113], ["O", 0.8602, 0.0275, 0.9124], ["O", 0.0603, 0.8983, 0.9054], ["O", 0.2936, 0.2761, 0.6955], ["O", 0.6738, 0.8773, 0.9617], ["O", 0.7443, 0.7246, 0.9088], ["O", 0.0423, 0.052, 0.8638], ["Ta", 0.4029, 0.9077, 0.759], ["O", 0.9168, 0.7653, 0.8636], ["O", 0.244, 0.7522, 0.8586], ["O", 0.4143, 0.1269, 0.9132], ["O", 0.7326, 0.3208, 0.8576], ["O", 0.2672, 0.6254, 0.9096], ["O", 0.6524, 0.3537, 0.9602], ["O", 0.1517, 0.367, 0.7632], ["Ta", 0.1389, 0.1178, 0.6749], ["O", 0.8331, 0.1668, 0.6457], ["O", 0.2847, 0.3221, 0.857], ["O", 0.5302, 0.4889, 0.828], ["O", 0.6278, 0.4112, 0.9043], ["O", 0.1382, 0.3033, 0.9611], ["O", 0.0127, 0.6323, 0.6999], ["Ta", 0.6283, 0.4748, 0.7971], ["O", 0.7341, 0.1012, 0.8081], ["O", 0.8121, 0.5838, 0.8163], ["Ta", 0.028, 0.1424, 0.9399], ["Ta", 0.8629, 0.4581, 0.8306], ["O", 0.8067, 0.2828, 0.7464], ["O", 0.5524, 0.0389, 0.9609], ["O", 0.1527, 0.6704, 0.8053], ["O", 0.1183, 0.9573, 0.6911], ["O", 0.4276, 0.648, 0.8619], ["O", 0.5696, 0.9077, 0.7588], ["O", 0.7047, 0.8695, 0.6499], ["O", 0.4704, 0.9798, 0.65], ["O", 0.6866, 0.334, 0.8016], ["O", 0.3399, 0.1295, 0.9627], ["Ta", 0.6897, 0.5696, 0.933], ["O", 0.0473, 0.5301, 0.9616], ["O", 0.2309, 0.1756, 0.7461], ["O", 0.464, 0.3238, 0.7801], ["Ta", 0.8717, 0.8929, 0.8798], ["O", 0.0588, 0.5366, 0.7546], ["Ga", 0.7793, 0.2497, 0.7838], ["Ta", 0.1713, 0.5292, 0.7878], ["O", 0.831, 0.6465, 0.9601], ["O", 0.1738, 0.4514, 0.8271], ["O", 0.7904, 0.5244, 0.7387], ["O", 0.4402, 0.9043, 0.8068], ["O", 0.1374, 0.3131, 0.6491], ["O", 0.8554, 0.6751, 0.649], ["Ta", 0.326, 0.1375, 0.7731], ["O", 0.1765, 0.1483, 0.9185], ["O", 0.6548, 0.6148, 0.7699], ["O", 0.9468, 0.3941, 0.8032], ["O", 0.6098, 0.788, 0.8023], ["O", 0.0198, 0.6434, 0.9114], ["Ta", 0.7004, 0.6223, 0.7241], ["O", 0.3296, 0.7252, 0.9637], ["O", 0.2761, 0.6127, 0.6499], ["O", 0.9882, 0.5756, 0.8575], ["Ta", 0.5007, 0.0213, 0.6887], ["O", 0.3754, 0.8958, 0.7169], ["Ta", 0.4825, 0.337, 0.6699], ["O", 0.3306, 0.6964, 0.7623], ["Ta", 0.2296, 0.1276, 0.8491], ["O", 0.85, 0.7542, 0.7038], ["O", 0.3739, 0.5598, 0.7964], ["O", 0.5852, 0.4789, 0.6987], ["Ta", 0.1761, 0.676, 0.9387], ["O", 0.542, 0.5396, 0.9568], ["Ta", 0.8171, 0.0338, 0.6704], ["Ta", 0.3546, 0.4928, 0.8367], ["O", 0.307, 0.1706, 0.6482], ["O", 0.7473, 0.9025, 0.8542], ["Ta", 0.6824, 0.0043, 0.9347], ["O", 0.677, 0.0362, 0.6951], ["O", 0.9631, 0.377, 0.6966], ["O", 0.9896, 0.0191, 0.6461], ["O", 0.6148, 0.3248, 0.6471], ["Ga", 0.5267, 0.1832, 0.9466], ["Ta", 0.001, 0.7586, 0.6759], ["Ta", 0.921, 0.4589, 0.7276], ["O", 0.1434, 0.8135, 0.6482], ["Ta", 0.5195, 0.7065, 0.7654], ["O", 0.267, 0.8599, 0.9077], ["Ta", 0.5844, 0.2453, 0.8849], ["Ta", 0.3912, 0.7742, 0.8839], ["O", 0.1701, 0.8469, 0.9585], ["O", 0.5427, 0.8648, 0.9117], ["O", 0.8551, 0.1545, 0.9583], ["O", 0.5237, 0.9395, 0.8597], ["O", 0.9927, 0.481, 0.6456], ["O", 0.2513, 0.9317, 0.7817]]}, "structure_after_r2scan": {"lattice_angstrom": [[9.567, 5.524, 0.0], [-9.567, 5.524, 0.0], [0.0, 0.0, 46.122]], "sites_fractional": [["Ga", 0.9959, 0.4982, 0.6069], ["Ga", 0.1617, 0.829, 0.6087], ["Ga", 0.9946, 0.998, 0.606], ["Ga", 0.1616, 0.3292, 0.6078], ["Ga", 0.3231, 0.6591, 0.611], ["Ga", 0.3278, 0.1641, 0.6073], ["Ga", 0.4934, 0.4957, 0.6075], ["Ga", 0.6666, 0.8332, 0.6101], ["Ga", 0.4933, 0.9949, 0.6097], ["Ga", 0.6599, 0.3314, 0.6082], ["Ga", 0.8321, 0.6646, 0.6096], ["Ga", 0.831, 0.167, 0.6056], ["N", 0.164, 0.6656, 0.594], ["N", 0.3292, 0.9971, 0.5951], ["N", 0.1626, 0.1648, 0.5937], ["N", 0.3277, 0.4974, 0.5946], ["N", 0.4949, 0.8273, 0.5969], ["N", 0.4938, 0.3296, 0.5932], ["N", 0.6641, 0.6651, 0.5961], ["N", 0.828, 0.9978, 0.5933], ["N", 0.6598, 0.1628, 0.5951], ["N", 0.8274, 0.4969, 0.5945], ["N", 0.9964, 0.8317, 0.5942], ["N", 0.9978, 0.3315, 0.5931], ["Ga", 0.1671, 0.6669, 0.5522], ["Ga", 0.3328, 0.9995, 0.5525], ["Ga", 0.1665, 0.1671, 0.5517], ["Ga", 0.3324, 0.5001, 0.5524], ["Ga", 0.499, 0.8319, 0.5534], ["Ga", 0.4992, 0.333, 0.5517], ["Ga", 0.6668, 0.6669, 0.553], ["Ga", 0.8323, 0.9993, 0.5516], ["Ga", 0.665, 0.1661, 0.5524], ["Ga", 0.8325, 0.4999, 0.5523], ["Ga", 0.9997, 0.8326, 0.5522], ["Ga", 0.0004, 0.3335, 0.5515], ["N", 0.0, 0.5, 0.5382], ["N", 0.1667, 0.8333, 0.5382], ["N", 0.0, 0.0, 0.5382], ["N", 0.1667, 0.3333, 0.5382], ["N", 0.3333, 0.6667, 0.5382], ["N", 0.3333, 0.1667, 0.5382], ["N", 0.5, 0.5, 0.5382], ["N", 0.6667, 0.8333, 0.5382], ["N", 0.5, 0.0, 0.5382], ["N", 0.6667, 0.3333, 0.5382], ["N", 0.8333, 0.6667, 0.5382], ["N", 0.8333, 0.1667, 0.5382], ["Ga", 0.0, 0.5, 0.4957], ["Ga", 0.1667, 0.8333, 0.4957], ["Ga", 0.0, 0.0, 0.4957], ["Ga", 0.1667, 0.3333, 0.4957], ["Ga", 0.3333, 0.6667, 0.4957], ["Ga", 0.3333, 0.1667, 0.4957], ["Ga", 0.5, 0.5, 0.4957], ["Ga", 0.6667, 0.8333, 0.4957], ["Ga", 0.5, 0.0, 0.4957], ["Ga", 0.6667, 0.3333, 0.4957], ["Ga", 0.8333, 0.6667, 0.4957], ["Ga", 0.8333, 0.1667, 0.4957], ["N", 0.1667, 0.6667, 0.4818], ["N", 0.3333, 1.0, 0.4818], ["N", 0.1667, 0.1667, 0.4818], ["N", 0.3333, 0.5, 0.4818], ["N", 0.5, 0.8333, 0.4818], ["N", 0.5, 0.3333, 0.4818], ["N", 0.6667, 0.6667, 0.4818], ["N", 0.8333, 1.0, 0.4818], ["N", 0.6667, 0.1667, 0.4818], ["N", 0.8333, 0.5, 0.4818], ["N", 0.0, 0.8333, 0.4818], ["N", 1.0, 0.3333, 0.4818], ["Ga", 0.1667, 0.6667, 0.4394], ["Ga", 0.3333, 1.0, 0.4394], ["Ga", 0.1667, 0.1667, 0.4394], ["Ga", 0.3333, 0.5, 0.4394], ["Ga", 0.5, 0.8333, 0.4394], ["Ga", 0.5, 0.3333, 0.4394], ["Ga", 0.6667, 0.6667, 0.4394], ["Ga", 0.8333, 1.0, 0.4394], ["Ga", 0.6667, 0.1667, 0.4394], ["Ga", 0.8333, 0.5, 0.4394], ["Ga", 0.0, 0.8333, 0.4394], ["Ga", 1.0, 0.3333, 0.4394], ["N", 0.0, 0.5, 0.4255], ["N", 0.1667, 0.8333, 0.4255], ["N", 0.0, 0.0, 0.4255], ["N", 0.1667, 0.3333, 0.4255], ["N", 0.3333, 0.6667, 0.4255], ["N", 0.3333, 0.1667, 0.4255], ["N", 0.5, 0.5, 0.4255], ["N", 0.6667, 0.8333, 0.4255], ["N", 0.5, 0.0, 0.4255], ["N", 0.6667, 0.3333, 0.4255], ["N", 0.8333, 0.6667, 0.4255], ["N", 0.8333, 0.1667, 0.4255], ["Ga", 0.0, 0.5, 0.3831], ["Ga", 0.1667, 0.8333, 0.3831], ["Ga", 0.0, 0.0, 0.3831], ["Ga", 0.1667, 0.3333, 0.3831], ["Ga", 0.3333, 0.6667, 0.3831], ["Ga", 0.3333, 0.1667, 0.3831], ["Ga", 0.5, 0.5, 0.3831], ["Ga", 0.6667, 0.8333, 0.3831], ["Ga", 0.5, 0.0, 0.3831], ["Ga", 0.6667, 0.3333, 0.3831], ["Ga", 0.8333, 0.6667, 0.3831], ["Ga", 0.8333, 0.1667, 0.3831], ["N", 0.1667, 0.6667, 0.3692], ["N", 0.3333, 1.0, 0.3692], ["N", 0.1667, 0.1667, 0.3692], ["N", 0.3333, 0.5, 0.3692], ["N", 0.5, 0.8333, 0.3692], ["N", 0.5, 0.3333, 0.3692], ["N", 0.6667, 0.6667, 0.3692], ["N", 0.8333, 1.0, 0.3692], ["N", 0.6667, 0.1667, 0.3692], ["N", 0.8333, 0.5, 0.3692], ["N", 0.0, 0.8333, 0.3692], ["N", 1.0, 0.3333, 0.3692], ["H", 0.3333, 1.0, 0.3471], ["H", 0.1667, 0.1667, 0.3471], ["H", 0.3333, 0.5, 0.3471], ["H", 0.5, 0.8333, 0.3471], ["H", 0.6667, 0.6667, 0.3471], ["H", 0.6667, 0.1667, 0.3471], ["H", 0.8333, 0.5, 0.3471], ["H", 0.0, 0.8333, 0.3471], ["H", 1.0, 0.3333, 0.3471], ["Ga", 0.0065, 0.5037, 0.0004], ["Ga", 0.1722, 0.8368, 0.0001], ["Ga", 0.0043, 0.001, 0.0031], ["Ga", 0.1691, 0.3354, 0.9999], ["Ga", 0.3373, 0.6747, 0.0007], ["Ga", 0.3362, 0.1659, 0.0013], ["Ga", 0.5067, 0.5063, 0.9972], ["Ga", 0.6719, 0.8381, 0.0006], ["Ga", 0.5081, 0.0015, 0.0008], ["Ga", 0.6717, 0.3408, 0.9994], ["Ga", 0.8384, 0.6677, 0.9998], ["Ga", 0.8402, 0.1702, 0.9987], ["N", 0.1692, 0.6712, 0.0151], ["N", 0.3398, 0.9998, 0.0144], ["N", 0.1721, 0.1698, 0.0146], ["N", 0.3384, 0.5043, 0.0117], ["N", 0.5064, 0.8368, 0.0149], ["N", 0.5018, 0.3382, 0.0131], ["N", 0.6717, 0.6703, 0.0131], ["N", 0.8386, 0.0042, 0.0145], ["N", 0.6745, 0.1735, 0.0132], ["N", 0.8384, 0.5022, 0.0138], ["N", 0.0039, 0.8335, 0.014], ["N", 0.0033, 0.3356, 0.0138], ["Ga", 0.1667, 0.6673, 0.0566], ["Ga", 0.3341, 0.9993, 0.0565], ["Ga", 0.1678, 0.1677, 0.0567], ["Ga", 0.3345, 0.5006, 0.0553], ["Ga", 0.5007, 0.834, 0.0567], ["Ga", 0.5005, 0.3347, 0.0557], ["Ga", 0.6671, 0.6669, 0.0557], ["Ga", 0.8334, 0.0009, 0.0565], ["Ga", 0.6683, 0.1681, 0.0558], ["Ga", 0.8341, 0.5, 0.0561], ["Ga", 0.0004, 0.8324, 0.0565], ["Ga", 0.9999, 0.3334, 0.0561], ["N", 0.0, 0.5, 0.0702], ["N", 0.1667, 0.8333, 0.0702], ["N", 0.0, 0.0, 0.0702], ["N", 0.1667, 0.3333, 0.0702], ["N", 0.3333, 0.6667, 0.0702], ["N", 0.3333, 0.1667, 0.0702], ["N", 0.5, 0.5, 0.0702], ["N", 0.6667, 0.8333, 0.0702], ["N", 0.5, 0.0, 0.0702], ["N", 0.6667, 0.3333, 0.0702], ["N", 0.8333, 0.6667, 0.0702], ["N", 0.8333, 0.1667, 0.0702], ["Ga", 0.0, 0.5, 0.1126], ["Ga", 0.1667, 0.8333, 0.1126], ["Ga", 0.0, 0.0, 0.1126], ["Ga", 0.1667, 0.3333, 0.1126], ["Ga", 0.3333, 0.6667, 0.1126], ["Ga", 0.3333, 0.1667, 0.1126], ["Ga", 0.5, 0.5, 0.1126], ["Ga", 0.6667, 0.8333, 0.1126], ["Ga", 0.5, 0.0, 0.1126], ["Ga", 0.6667, 0.3333, 0.1126], ["Ga", 0.8333, 0.6667, 0.1126], ["Ga", 0.8333, 0.1667, 0.1126], ["N", 0.1667, 0.6667, 0.1265], ["N", 0.3333, 1.0, 0.1265], ["N", 0.1667, 0.1667, 0.1265], ["N", 0.3333, 0.5, 0.1265], ["N", 0.5, 0.8333, 0.1265], ["N", 0.5, 0.3333, 0.1265], ["N", 0.6667, 0.6667, 0.1265], ["N", 0.8333, 1.0, 0.1265], ["N", 0.6667, 0.1667, 0.1265], ["N", 0.8333, 0.5, 0.1265], ["N", 0.0, 0.8333, 0.1265], ["N", 1.0, 0.3333, 0.1265], ["Ga", 0.1667, 0.6667, 0.1689], ["Ga", 0.3333, 1.0, 0.1689], ["Ga", 0.1667, 0.1667, 0.1689], ["Ga", 0.3333, 0.5, 0.1689], ["Ga", 0.5, 0.8333, 0.1689], ["Ga", 0.5, 0.3333, 0.1689], ["Ga", 0.6667, 0.6667, 0.1689], ["Ga", 0.8333, 1.0, 0.1689], ["Ga", 0.6667, 0.1667, 0.1689], ["Ga", 0.8333, 0.5, 0.1689], ["Ga", 0.0, 0.8333, 0.1689], ["Ga", 1.0, 0.3333, 0.1689], ["N", 0.0, 0.5, 0.1828], ["N", 0.1667, 0.8333, 0.1828], ["N", 0.0, 0.0, 0.1828], ["N", 0.1667, 0.3333, 0.1828], ["N", 0.3333, 0.6667, 0.1828], ["N", 0.3333, 0.1667, 0.1828], ["N", 0.5, 0.5, 0.1828], ["N", 0.6667, 0.8333, 0.1828], ["N", 0.5, 0.0, 0.1828], ["N", 0.6667, 0.3333, 0.1828], ["N", 0.8333, 0.6667, 0.1828], ["N", 0.8333, 0.1667, 0.1828], ["Ga", 0.0, 0.5, 0.2252], ["Ga", 0.1667, 0.8333, 0.2252], ["Ga", 0.0, 0.0, 0.2252], ["Ga", 0.1667, 0.3333, 0.2252], ["Ga", 0.3333, 0.6667, 0.2252], ["Ga", 0.3333, 0.1667, 0.2252], ["Ga", 0.5, 0.5, 0.2252], ["Ga", 0.6667, 0.8333, 0.2252], ["Ga", 0.5, 0.0, 0.2252], ["Ga", 0.6667, 0.3333, 0.2252], ["Ga", 0.8333, 0.6667, 0.2252], ["Ga", 0.8333, 0.1667, 0.2252], ["N", 0.1667, 0.6667, 0.2391], ["N", 0.3333, 1.0, 0.2391], ["N", 0.1667, 0.1667, 0.2391], ["N", 0.3333, 0.5, 0.2391], ["N", 0.5, 0.8333, 0.2391], ["N", 0.5, 0.3333, 0.2391], ["N", 0.6667, 0.6667, 0.2391], ["N", 0.8333, 1.0, 0.2391], ["N", 0.6667, 0.1667, 0.2391], ["N", 0.8333, 0.5, 0.2391], ["N", 0.0, 0.8333, 0.2391], ["N", 1.0, 0.3333, 0.2391], ["H", 0.3333, 1.0, 0.2612], ["H", 0.1667, 0.1667, 0.2612], ["H", 0.3333, 0.5, 0.2612], ["H", 0.5, 0.8333, 0.2612], ["H", 0.6667, 0.6667, 0.2612], ["H", 0.6667, 0.1667, 0.2612], ["H", 0.8333, 0.5, 0.2612], ["H", 0.0, 0.8333, 0.2612], ["H", 1.0, 0.3333, 0.2612], ["O", 0.0188, 0.0027, 0.9627], ["O", 0.4291, 0.5059, 0.7435], ["O", 0.4716, 0.0967, 0.7567], ["O", 0.4939, 0.1748, 0.6939], ["Ta", 0.6206, 0.9262, 0.8259], ["O", 0.4683, 0.4601, 0.6464], ["O", 0.2229, 0.4649, 0.7049], ["O", 0.9875, 0.1128, 0.6952], ["Ta", 0.225, 0.997, 0.9288], ["Ta", 0.1258, 0.4585, 0.6681], ["Ta", 0.0784, 0.7495, 0.8783], ["O", 0.6315, 0.7423, 0.7312], ["O", 0.4261, 0.1757, 0.8593], ["Ga", 0.2602, 0.841, 0.8202], ["Ta", 0.2627, 0.3642, 0.7317], ["O", 0.1896, 0.9247, 0.8464], ["O", 0.2371, 0.1374, 0.8095], ["O", 0.6568, 0.1563, 0.9114], ["O", 0.8588, 0.0219, 0.9126], ["O", 0.0601, 0.8942, 0.905], ["O", 0.2968, 0.272, 0.6953], ["O", 0.6735, 0.8728, 0.9616], ["O", 0.7454, 0.7167, 0.9087], ["O", 0.0405, 0.045, 0.8631], ["Ta", 0.403, 0.8989, 0.759], ["O", 0.9184, 0.7601, 0.8629], ["O", 0.2455, 0.7472, 0.8589], ["O", 0.4124, 0.1212, 0.9128], ["O", 0.7344, 0.3145, 0.8579], ["O", 0.2629, 0.6195, 0.9095], ["O", 0.6523, 0.3513, 0.9595], ["O", 0.1553, 0.3611, 0.7632], ["Ta", 0.1403, 0.1122, 0.6753], ["O", 0.836, 0.1646, 0.6457], ["O", 0.2868, 0.3149, 0.8576], ["O", 0.5313, 0.4785, 0.8277], ["O", 0.6255, 0.4051, 0.9038], ["O", 0.1398, 0.3017, 0.9608], ["O", 0.0152, 0.6256, 0.6996], ["Ta", 0.6324, 0.4673, 0.797], ["O", 0.7371, 0.0935, 0.8083], ["O", 0.8164, 0.5752, 0.8159], ["Ta", 0.0289, 0.1416, 0.9395], ["Ta", 0.8663, 0.4497, 0.8308], ["O", 0.8117, 0.2758, 0.7466], ["O", 0.5522, 0.0359, 0.9608], ["O", 0.1575, 0.6639, 0.8053], ["O", 0.1197, 0.9511, 0.6911], ["O", 0.4311, 0.6413, 0.8623], ["O", 0.571, 0.9012, 0.7589], ["O", 0.7077, 0.8702, 0.6496], ["O", 0.469, 0.974, 0.6499], ["O", 0.6903, 0.3252, 0.8016], ["O", 0.3404, 0.1278, 0.9624], ["Ta", 0.6886, 0.562, 0.9334], ["O", 0.0439, 0.5267, 0.9614], ["O", 0.233, 0.1683, 0.7459], ["O", 0.4692, 0.3167, 0.7794], ["Ta", 0.8733, 0.8859, 0.8801], ["O", 0.0634, 0.5317, 0.7544], ["Ga", 0.7834, 0.242, 0.7841], ["Ta", 0.1744, 0.5214, 0.788], ["O", 0.8308, 0.6433, 0.9601], ["O", 0.177, 0.4429, 0.8273], ["O", 0.7922, 0.5161, 0.7393], ["O", 0.4428, 0.8964, 0.8066], ["O", 0.1403, 0.3145, 0.6489], ["O", 0.8565, 0.6718, 0.6489], ["Ta", 0.3283, 0.1313, 0.773], ["O", 0.1751, 0.1435, 0.918], ["O", 0.6569, 0.6074, 0.7702], ["O", 0.9517, 0.3866, 0.8031], ["O", 0.6128, 0.7816, 0.8027], ["O", 0.0176, 0.6389, 0.9115], ["Ta", 0.7024, 0.6143, 0.7245], ["O", 0.329, 0.7198, 0.9633], ["O", 0.2783, 0.6118, 0.6496], ["O", 0.9909, 0.57, 0.8574], ["Ta", 0.499, 0.015, 0.6886], ["O", 0.3756, 0.8877, 0.717], ["Ta", 0.4834, 0.3325, 0.6698], ["O", 0.334, 0.6883, 0.7618], ["Ta", 0.2293, 0.1199, 0.8491], ["O", 0.8513, 0.7461, 0.704], ["O", 0.3759, 0.5533, 0.7966], ["O", 0.5891, 0.4735, 0.6985], ["Ta", 0.1747, 0.6725, 0.9388], ["O", 0.5409, 0.5357, 0.9566], ["Ta", 0.8184, 0.0324, 0.6708], ["Ta", 0.3575, 0.4844, 0.8371], ["O", 0.307, 0.1672, 0.6479], ["O", 0.7486, 0.8957, 0.8547], ["Ta", 0.6827, 0.0003, 0.9347], ["O", 0.6774, 0.0352, 0.6948], ["O", 0.9634, 0.3703, 0.6965], ["O", 0.9937, 0.0174, 0.6461], ["O", 0.615, 0.3202, 0.6468], ["Ga", 0.5263, 0.1792, 0.946], ["Ta", 0.0017, 0.7524, 0.676], ["Ta", 0.9236, 0.4517, 0.7279], ["O", 0.143, 0.8086, 0.6479], ["Ta", 0.523, 0.7012, 0.7657], ["O", 0.2648, 0.8558, 0.908], ["Ta", 0.5843, 0.2394, 0.8846], ["Ta", 0.3923, 0.7654, 0.8839], ["O", 0.1677, 0.8425, 0.9587], ["O", 0.5413, 0.8607, 0.912], ["O", 0.8556, 0.1516, 0.9582], ["O", 0.5231, 0.9306, 0.8597], ["O", 0.9943, 0.4773, 0.6456], ["O", 0.2539, 0.9251, 0.7819]]}, "definitions": "The barrier for holes is the channel's valence edge less the insulator's, and that for electrons is the insulator's conduction edge less the channel's. By our own rule, the glass's valence edge passes over one filled level for every 20 anions, which in oxides usually puts it 0.2 to 0.7 eV under the highest, and with nitrogen can put it further. Its conduction edge passes over up to as many empty levels that are spread over fewer than ten atoms.", "run_times": ["r²SCAN and HSE06 on the channel's crystal (4 atoms): 11 s on 16 vCPUs (Intel Xeon).", "melt, quench and vibrations of the glass with PET-MAD, 6 runs (102 atoms): 1,835 to 2,426 s each on 4 vCPUs (AMD EPYC).", "r²SCAN relaxation of the glass in the DFT code, 6 runs (102 atoms): 229 to 603 s each on 16 vCPUs (AMD EPYC).", "levels of the glass in the DFT code, once with HSE06 and twice with dielectric-dependent PBE0, 6 runs (102 atoms): 253 to 460 s each on 16 vCPUs (AMD EPYC, Intel Xeon).", "melt and quench of the insulator on the channel with PET-MAD, 10 runs (279 atoms): 1,104 to 1,583 s each on 16 vCPUs (AMD EPYC).", "r²SCAN relaxation of the stack in the DFT code, 10 runs (369 atoms): 309 to 1,101 s each on 16 vCPUs (AMD EPYC, Intel Xeon)."]}